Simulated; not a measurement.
{"formula": "BaAg2Te2", "space_group": "P-1", "property": "electric field gradients and quadrupole couplings", "method": {"name": "r²SCAN+rVV10", "program": "dft", "known_error": "In our tests on 74 crystals, 83 quadrupole couplings of various elements lay typically 10% from the measured ones, and within 25% four times in five, though small ones can be far off."}, "notes": ["The gradients are for atoms at rest. Vzz is the tensor's principal value of largest size. A coupling is the size of eQVzz/h, for the isotope's tabulated quadrupole moment Q (Stone, IAEA, INDC(NDS)-0833, 2021). A site's number counts its element's sites in the structure's order.", "Spin–orbit coupling is left out, which can move the gradients at and beside Te. In our tests it moved some heavy elements' by next to nothing, and Bi's in Bi₂Se₃ by over half.", "The remaining notes are on the crystal's structure and ground state.", "r²SCAN+rVV10 puts Cu's and Ag's filled d levels too high, so such a compound's gap is typically 0.6 to 1.1 eV too narrow, and can close.", "With spin–orbit coupling a gap in r²SCAN+rVV10 is usually too narrow, so it needn't be nearer the real one than the gap without."], "caution": "The crystal's structure or ground state is in some doubt; see the notes after the results.", "structure": {"cell": {"a": 4.771, "b": 7.091, "c": 9.355, "alpha": 83.93, "beta": 77.74, "gamma": 81.77}, "sites": [["Ag", "2i", 0.0798, 0.1527, 0.0719], ["Ag", "2i", 0.3916, 0.3713, 0.2129], ["Ba", "2i", 0.2359, 0.2369, 0.6477], ["Te", "2i", 0.1558, 0.7421, 0.6322], ["Te", "2i", 0.3696, 0.754, 0.089]], "relaxed_in": "r²SCAN+rVV10", "starting_structure": "a calculated one from the Alexandria database"}, "values": {"sites": {"Ag1": {"Vzz_1e21_V_per_m2": 2.87, "asymmetry": 0.8}, "Ag2": {"Vzz_1e21_V_per_m2": 3.73, "asymmetry": 0.7}, "Ba": {"Vzz_1e21_V_per_m2": 3.14, "asymmetry": 0.22, "Vzz_axis": "at 66° to its shortest bond (to Te)", "isotope": "137Ba", "quadrupole_coupling_size_MHz": 17.9, "highest_NQR_line_MHz": 9.05}, "Te1": {"Vzz_1e21_V_per_m2": -15.1, "asymmetry": 0.57}, "Te2": {"Vzz_1e21_V_per_m2": -15.5, "asymmetry": 0.68}}}, "ground_state": {"method": "r²SCAN+rVV10", "program": "dft", "energy_above_hull_meV_per_atom": 44, "magnetic_order": "none"}, "notes_on_the_results": {"notes": ["The remaining notes are on the crystal's structure and ground state.", "The crystal lies 44 meV per atom above another structure of this formula, one from the Materials Project in space group Pnma."]}, "run_times": {"this_property": ["r²SCAN+rVV10 single point with electric field gradients (10 atoms, 128 k-points): 14 s on 16 vCPUs (AMD EPYC)."]}}